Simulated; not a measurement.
{"formula": "Ti3Pt4In", "space_group": "Pmma", "property": "relaxed structure and formation energy", "method": {"name": "r²SCAN", "program": "our DFT code", "known_error": "On alloys and other crystals with few anions or none in our tests, it missed measured formation enthalpies by 0.05 eV per atom and volumes by 1.5% on average. Its competing phases and elements may have used any of our builds. Put on one zero, their energies agreed within 0.13 meV per atom in nine of ten, but about one magnetic run in fifty ended in another state."}, "notes": ["A learned potential took the relaxation's first steps, and DFT finished it. No distortion of lower symmetry was looked for, except any that an order of spins or orbitals brings, so the crystal may be unstable against one.", "The values with spin–orbit coupling rest on a further run, with no atom moved and the spins started along c. All the others leave it out. In our tests on six compounds, our DFT code and VASP differed by 0.01 eV per atom on average in the coupling's effect on the formation energy.", "The hull is built from a list of measured and predicted phases of these elements, in the same method. Most of those were relaxed by a learned potential and then loosely by DFT, which in a few left the potential's cell as it was.", "In our tests the cohesive energies of 22 transition metals missed by 0.4 eV per atom on average, and a compound carries its elements' errors in proportion.", "The states at the Fermi level are averaged over about 0.1 eV.", "A label such as Ti1 counts that element's sites, in the structure's order.", "The formation energy is relative to ω-Ti (lower in r²SCAN than its usual form), fcc Pt and tetragonal In.", "Our list of phases has no other structure of this formula, so none was compared.", "r²SCAN can give a metal moments that are too large, or that the real one lacks, and can choose the wrong order."], "values": {"formation_energy_eV_per_atom": -0.855, "energy_above_hull_meV_per_atom": 80, "cohesive_energy_eV_per_atom": 5.75, "band_gap_eV": 0.0, "states_at_fermi_level_per_eV_per_atom": 0.63, "unenhanced_sommerfeld_coefficient_mJ_per_K2_per_mol_of_atoms": 1.48, "density_g_per_cm3": 13.51, "volume_Å3_per_atom": 15.96, "magnetic_order": "antiferromagnetic", "kind_of_order_is_decided_in_this_method": true, "net_moment_μB_per_formula_unit": 0.0, "formation_energy_with_spin_orbit_eV_per_atom": -0.839, "band_gap_with_spin_orbit_eV": 0.0, "states_at_fermi_level_with_spin_orbit_per_eV_per_atom": 0.66, "dimensions_of_bonding": 3, "is_polar": false, "nearest_neighbours_Å": {"Ti–Pt": 2.74, "Pt–In": 2.81}, "neighbours": {"Ti1": "8 Pt (4 at 2.77 and 4 at 2.80 Å), 2 In at 2.84 Å and 2 Ti at 2.97 Å [cuboctahedron]", "Ti2": "8 Pt (2 at 2.75, 4 at 2.76 and 2 at 2.83 Å) and 4 Ti (2 at 2.84 and 2 at 2.97 Å) [anticuboctahedron]", "Ti3": "8 Pt (2 at 2.74, 4 at 2.78 and 2 at 2.93 Å), 2 Ti at 2.84 Å and 2 In at 3.01 Å [anticuboctahedron]", "Pt1": "6 Ti (2 at 2.76, 2 at 2.78 and 2 at 2.80 Å), 4 Pt (1 at 2.78, 1 at 2.90 and 2 at 2.94 Å) and 2 In at 2.83 Å [cuboctahedron]", "Pt2": "6 Ti at 2.74 to 2.93 Å, 4 Pt (1 at 2.76, 1 at 2.92 and 2 at 2.94 Å) and 2 In at 2.81 Å [anticuboctahedron]", "In": "8 Pt (4 at 2.81 and 4 at 2.83 Å) and 4 Ti (2 at 2.84 and 2 at 3.01 Å) [cuboctahedron]"}, "lowest_mixture_of_other_formulas": [{"formula": "TiPt", "space_group": "P2_1/m", "share_of_atoms": 0.562, "formation_energy_eV_per_atom": -1.005, "structure_is_by_analogy": true}, {"formula": "Ti3Pt5", "space_group": "Ibam", "share_of_atoms": 0.25, "formation_energy_eV_per_atom": -1.021, "structure_is_from": "the Materials Project"}, {"formula": "PtIn2", "space_group": "Fm-3m", "share_of_atoms": 0.188, "formation_energy_eV_per_atom": -0.608, "structure_is_from": "the Materials Project"}], "energy_above_that_mixture_meV_per_atom": 80}, "structure": {"cell": {"a": 9.267, "b": 5.68, "c": 4.851}, "sites": [["Ti", "2a", 0, 0, 0], ["Ti", "2e", 0.25, 0, 0.3831], ["Ti", "2f", 0.25, 0.5, 0.3964], ["Pt", "4h", 0, 0.2446, 0.5], ["Pt", "4k", 0.25, 0.2432, 0.8737], ["In", "2b", 0, 0.5, 0]], "relaxed_in": "r²SCAN", "before_relaxation": {"source": "a calculated one from the Alexandria database", "space_group": "Pmma", "cell": {"a": 9.353, "b": 5.692, "c": 4.877}, "sites": [["Ti", "2a", 0, 0, 0], ["Ti", "2e", 0.25, 0, 0.389], ["Ti", "2f", 0.25, 0.5, 0.3978], ["Pt", "4h", 0, 0.2435, 0.5], ["Pt", "4k", 0.25, 0.242, 0.8794], ["In", "2b", 0, 0.5, 0]]}}, "run_times": {"relaxation_and_ground_state": ["The learned potential PET-MAD, first guess at the structure, which DFT may not use (16 atoms): 10 s on 4 vCPUs (AMD EPYC).", "Our DFT code, r²SCAN single point, 2 runs (16 atoms): 14 s (120 k-points, light settings) and 16 s (36 k-points, spin-polarised) on 4 vCPUs (AMD EPYC).", "Our DFT code, r²SCAN single point, 35 runs (spin-polarised): from 7 s (16 atoms, 120 k-points, light settings) to 77 s (32 atoms, 72 k-points, light settings) on 16 vCPUs, summing to 17 min.", "Our DFT code, r²SCAN relaxation, 2 runs (spin-polarised, 5 steps): 15 s (16 atoms, 150 k-points) and 1.9 min (32 atoms, 96 k-points) on 16 vCPUs.", "Our DFT code, r²SCAN single point, 3 runs (16 atoms, 120 k-points, spin-polarised, light settings): 50 s to 2.5 min each on 16 vCPUs, summing to 5.4 min.", "Our DFT code, r²SCAN single point with band energies (32 atoms, 192 k-points, bands at 102 k-points, spin-polarised): 1.8 min on 16 vCPUs (Intel Xeon).", "Our DFT code, r²SCAN single point with density of states (32 atoms, 48 k-points, 384-point k-mesh for the density of states, spin-polarised): 38 s on 16 vCPUs (AMD EPYC).", "Our DFT code, r²SCAN+SOC single point with density of states (32 atoms, 48 k-points, 384-point k-mesh for the density of states): 2.1 min on 16 vCPUs (AMD EPYC).", "Together these used 7.8 vCPU-hours."]}}